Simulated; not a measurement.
{"formula": "GdY2Mg3Pd2Ag", "space_group": "Amm2", "property": "magnetic ground state among collinear orders", "method": {"name": "r²SCAN", "program": "dft", "known_error": "On compounds whose moments are Gd's in our tests, it told rightly whether a magnet has a net moment or is an antiferromagnet in 74 of 88, and gave a net moment to 14 of the 68 antiferromagnets. Its competing phases and elements may have used any of our builds. Put on one zero, their energies agreed within 0.13 meV per atom in nine of ten, but about one magnetic run in fifty ended in another state."}, "notes": ["The moments are spins alone, and a site's is that within a sphere whose radius is about 0.4 of its atom's shortest bond.", "r²SCAN can choose the wrong magnetic order in a metal."], "caution": "Some of these results are doubtful; see the notes after them.", "values": {"magnetic_order": "antiferromagnetic", "kind_of_order_is_decided_in_this_method": true, "net_moment_μB_per_formula_unit": 0.0, "site_moments_μB": {"Gd": [7.2, -7.2]}, "list_of_orders": [{"order": "the ground state's order (spins opposed in all of the Gd–Gd pairs at 4.02 Å and half at 7.58 Å)", "energy_meV_per_magnetic_atom": -15.3}, {"order": "spins opposed in all of the Gd–Gd pairs at 4.02 Å and none at 7.58 Å", "energy_meV_per_magnetic_atom": -0.7}, {"order": "parallel spins", "energy_meV_per_magnetic_atom": 0}, {"order": "spins opposed in none of the Gd–Gd pairs at 4.02 Å and half at 7.58 Å", "energy_meV_per_magnetic_atom": 4.6}]}, "structure": {"cell": {"a": 4.049, "b": 13.093, "c": 7.572}, "sites": [["Gd", "2a", 0, 0, 0], ["Y", "4d", 0, 0.2088, 0.3703], ["Mg", "2b", 0.5, 0, 0.3325], ["Mg", "4e", 0.5, 0.1249, 0.7041], ["Pd", "4e", 0.5, 0.1674, 0.0803], ["Ag", "2a", 0, 0, 0.5796]], "relaxed_in": "r²SCAN", "starting_structure": "a calculated one from the Open Quantum Materials Database"}, "ground_state": {"method": "r²SCAN", "program": "dft", "energy_above_hull_meV_per_atom": 3}, "notes_on_the_results": {"notes": ["By their coarse meshes of k-points, the list's energies can be several meV off.", "Spins are opposed in all of the Gd–Gd pairs at 4.05 Å. The spins form alternating (111) layers, 3.4 Å apart.", "This is the lowest state found from eight collinear starts. The list's distances and energies, per Gd, are from rougher runs with fewer k-points, on the structure relaxed from parallel spins. With the two compared states relaxed and with the full k-points, this state lies 16.7 meV per Gd below parallel spins. The list leaves out further states, from +6.7 up."]}}